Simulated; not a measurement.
{"formula": "TcI4", "space_group": "P2/c", "property": "Bader charges", "method": {"name": "r²SCAN+rVV10, with Bader's analysis of the density", "program": "our DFT code", "known_error": "In our tests on over 100 crystals, our DFT code's and VASP's mean charges of an element differed by 0.01 e in the median, and by about 0.3 e at most, in perchlorates, where our DFT code's match a calculation with all the electrons."}, "notes": ["A Bader charge is not an oxidation state: in a salt it's usually smaller, and in an alloy it also counts how the atoms share the space.", "Our own script averages the atoms' charges, and gives any maximum of the density on a bond between two like atoms of a non-metal or metalloid to those atoms.", "The values leave out spin–orbit coupling.", "The remaining notes are on the crystal's structure and ground state.", "Without a U, the gap in r²SCAN+rVV10 of a compound with moments on an open d shell can be several times too narrow.", "With spin–orbit coupling a gap in r²SCAN+rVV10 is usually too narrow, so it needn't be nearer the real one than the gap without.", "r²SCAN+rVV10 can choose the wrong magnetic order, or give one to a crystal that really has none."], "caution": "The crystal's structure or ground state is in some doubt; see the notes after the results.", "structure": {"cell": {"a": 6.922, "b": 8.047, "c": 6.843, "beta": 108.08}, "sites": [["Tc", "2e", 0, 0.1409, 0.25], ["I", "4g", 0.2327, 0.116, 0.9934], ["I", "4g", 0.2504, 0.3644, 0.4721]], "relaxed_in": "r²SCAN+rVV10", "starting_structure": "a calculated one from the Alexandria database"}, "values": {"mean_charges_e": {"Tc": 0.96, "I": -0.24}, "mean_basin_volumes_Å3": {"Tc": 16.0, "I": 41.3}}, "ground_state": {"method": "r²SCAN+rVV10", "program": "our DFT code", "energy_above_hull_meV_per_atom": 0, "magnetic_order": "antiferromagnetic"}, "notes_on_the_results": {"notes": ["The remaining notes are on the crystal's structure and ground state.", "The ground state's band edges weren't searched for again with spin–orbit coupling, so its gap with that may be too wide."]}, "run_times": {"this_property": ["Our DFT code, r²SCAN+rVV10 single point with Bader charges (20 atoms, 75 k-points, spin-polarised): 2.2 min on 16 vCPUs (Intel Xeon)."]}}